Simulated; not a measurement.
{"formula": "TlGaTe2", "space_group": "I4/mcm", "property": "large polarons", "method": {"name": "r²SCAN+rVV10, by Fröhlich's model and Feynman's solution of it, from the band masses, the Born charges and the vibrations at Γ, with the response to a field in r²SCAN", "program": "dft", "known_error": "In our tests on six simple semiconductors and halides, the electrons' coupling lay within 20% of the value that follows from measurements in five (listed by Devreese, arXiv:cond-mat/0004497) and was half of it in CuCl (whose measured phonon we took from memory), and holes, edges of d or f bands and compounds of Pb, Bi or Po weren't tested."}, "notes": ["Spin–orbit coupling is left out. Where an edge is made of the levels of Tl or Te, other than s levels, it can change that carrier's mass severalfold, and the other values change with the mass.", "Masses are in electron masses, at the polar phonons' energy from each band edge, and α is the Fröhlich coupling. The model leaves out short-range forces, which can trap a carrier whatever its α.", "Here k is in the reciprocal vectors of the cell that is given.", "The remaining notes are on the crystal's structure and ground state.", "Without spin–orbit coupling, a narrow gap in r²SCAN+rVV10 of a compound of Sb, Te, Hg or Tl can be too wide as well as too narrow.", "With spin–orbit coupling a gap in r²SCAN+rVV10 is usually too narrow, so it needn't be nearer the real one than the gap without."], "caution": "Some of these results are doubtful; see the notes after them.", "values": {"electron_frohlich_coupling": null, "electron_polaron_binding_meV": null, "electron_polaron_mass_m_e": null, "hole_frohlich_coupling": null, "hole_polaron_binding_meV": null, "hole_polaron_mass_m_e": null, "mean_longitudinal_polar_phonon_meV": null}, "structure": {"cell": {"a": 8.465, "c": 6.837}, "sites": [["Tl", "4a", 0, 0, 0.25], ["Ga", "4b", 0, 0.5, 0.25], ["Te", "8h", 0.1691, 0.6691, 0]], "relaxed_in": "r²SCAN+rVV10", "starting_structure": "a measured one from the Crystallography Open Database"}, "ground_state": {"method": "r²SCAN+rVV10", "program": "dft", "energy_above_hull_meV_per_atom": 0, "magnetic_order": "none"}, "notes_on_the_results": {"notes": ["A polar vibration is so soft that the coupling depends on small errors in the forces. The lowest polar one lies at 22 cm⁻¹, and its kinetic energy is 61% Tl and 30% Te. Adding (2.5 meV)² to the square of each vibration's energy changes the coupling by more than our limit of 8%.", "ε∞ is 11.72 and ε₀ is 31.5, and 1/ε∞ − 1/ε₀, as a mean over directions, is 0.0522. The longitudinal polar modes that screen most lie between 4 and 26 meV. One mean stands for them only roughly. Of all this, only ε∞ counts as a value.", "Electrons, at a point near k = (0.5, 0.5, 0.25): the conductivity mass is 0.16, and α uses ⟨√m⟩² = 0.16. Summed over the polar modes, α is 0.85, and with a mean phonon of 9 meV the length √(ħ/2mω) is 50.0 Å. The polaron is bound by 8.1 meV, and its mass is 0.19. Another valley at a point near k = (1, 0, 0.13), 0.07 eV further from the gap, is left out. None of these numbers for the electrons counts as a value, since they rest on that soft vibration.", "Holes, at the zone-boundary point k = (1, 0, 0): the conductivity mass is 0.44, and α uses ⟨√m⟩² = 0.56. Summed over the polar modes, α is 1.65, and with a mean phonon of 9 meV the length √(ħ/2mω) is 27.2 Å. The polaron is bound by 15.5 meV, and its mass is 0.66. With the band's anisotropy, the coupling is taken to add to the polaron's mass as α = 2.16 would in a round band. By direction and band, the masses run from about 0.29 to 4.8 or more, so one mass stands for them only roughly. None of these numbers for the holes counts as a value, since they rest on that soft vibration.", "With so narrow a calculated gap, ε∞ and a light band's mass can be far off, and the polarons' values with them."]}, "run_times": {"this_property": ["r²SCAN+rVV10 finite-difference Γ-point phonons with their ground state (8 atoms, 192 k-points): 3.6 min on 4 vCPUs (Intel Xeon 6975P-C).", "r²SCAN+rVV10 finite-difference Γ-point phonons with their ground state (8 atoms, 9×9×9 k-mesh): 94 s on 16 vCPUs (AMD EPYC 9R45).", "r²SCAN DFPT permittivity and Born charges with their ground state (8 atoms, 192 k-points, further k-points of its own for the field's response): 49 s on 16 vCPUs (Intel Xeon).", "r²SCAN+rVV10 single point with band energies (8 atoms, 96 k-points, bands at 98 k-points): 10 s on 16 vCPUs (Intel Xeon).", "r²SCAN+rVV10 single point with band energies, 2 runs (8 atoms, 96 k-points): 12 s (bands at 5 k-points) and 20 s (bands at 49 k-points) on 4 vCPUs (Intel Xeon).", "Together these used 57 vCPU-minutes."]}}